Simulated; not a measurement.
{"material": "amorphous SiO₂/largely crystalline HfO₂ with an oxide layer of 50% Mg and 50% V, at 3.6×10¹⁴ cations/cm²", "family": "thinner and thicker dipole layers between amorphous silica and largely crystalline hafnia", "design": {"dopant": "V", "codopant": "Mg", "share": 50, "cations": 4}, "added_cations_1e14_per_cm2": {"Mg": 1.81, "V": 1.81}, "method": "Learned potentials made this structure. NEP89 quenched the two films, and PET-MAD relaxed them, and then, with every mass set to 25 u, melted the middle of the stack at 5000 K, held it at 3200 K for 4.5 ps, cooled it to 1400 K in 9 ps and then to 100 K, and relaxed it. r²SCAN at 500 eV (PAW, Γ point, dipole correction) then relaxed it for up to 12 steps, towards 0.12 eV/Å. Atoms tagged 0 stayed where the potentials put them, and those tagged 2 moved as one body. The undoped stacks' and crystalline oxides' values were calculated beforehand in the DFT code, with the same PAW files. A threshold shift is the vacuum step of a blank, which is the same stack with a layer of HfO₂, less this stack's. The blank's layer has as many cations as this one. What HSE06 adds to the blank is taken from a blank with eight. No cell was tested for whether bonds still join the silica to the hafnia.", "check_against_measurements": "At this dose the method failed its check. With La, Al and Y, mean shifts from the blank were 0.165 V off, where predicting no shift gives 0.166, though the three came out in the measured order. From the stack with no layer, which wasn't the check's zero, they were 0.05 V off. The measured values were interpolated or scaled from other doses, and the other elements and quantities are unchecked at this one. Measured with Mg alone, in other stacks: −0.2 V (Ritzenthaler et al., ICICDT 2015) and −0.5 V (Sato et al., VLSI Symposium 2008), both at unknown doses. No measured shift was compared for V.", "limits": "There is no silicon channel, gate metal or fixed charge, and the layer was put at the interface by hand. The potentials have no explicit long-range electrostatics. PET-MAD's energies favour large dipoles more than r²SCAN's do, so it probably exaggerates differences between layers. The slab's free faces can set its gap. The melt's height is fixed by an assumed volume for each oxide, which the added thickness mostly repeats.", "note": "This is one small glass. Its step scatters from glass to glass by 0.6 to 1.2 V, depending on the layer, so only the mean of many is a prediction. A state's shares are as the DFT code divides it among the atoms, and another division would give other shares.", "zero_of_the_shifts": "The blank only adds HfO₂ to HfO₂, which should shift nothing, yet its vacuum step lies 0.21 ± 0.05 V from that of the stack with no layer, for an unknown cause. So the zero of these shifts is unsure by about that much, and those from the blank were mostly more negative than the measured ones. This layer's mean shift is negative from the blank and positive from the stack with no layer, so the calculation doesn't show which way it moves a threshold.", "threshold_shift_of_all_cells_V": {"mean": -0.188, "standard_error": 0.069, "cells": 125, "mean_from_the_stack_with_no_layer": 0.022}, "r2SCAN": {"vacuum_step_hafnia_less_silica_eV": -1.185, "slab_gap_eV": 2.666, "highest_filled_state_shares": {"O": 0.96, "Si": 0.0, "Hf": 0.04, "V": 0.0, "Mg": 0.0}, "lowest_empty_state_shares": {"O": 0.27, "Si": 0.0, "Hf": 0.05, "V": 0.68, "Mg": 0.0}, "threshold_shift_V": 0.508, "largest_force_left_eV_per_angstrom": 0.107, "dopants": {"Mg": {"effective_coordination_number": 3.7, "oxygen_bond_angstrom": 1.936, "share_of_its_oxygens_on_Si": 0.38, "share_of_its_oxygens_on_Hf": 0.5}, "V": {"effective_coordination_number": 3.83, "oxygen_bond_angstrom": 1.722, "share_of_its_oxygens_on_Si": 0.12, "share_of_its_oxygens_on_Hf": 0.75}}, "Si_O_Si_bridges": 45, "oxygens_on_one_Si": 6, "O_O_bonds": 0}, "structure_from_the_learned_potentials": {"cell_angstrom": [10.5, 10.5, 28.0], "elements": "O Si O Si O O O O O O Si O Si O O O O Si O Si O O O Si O O Si O O O O Si Si Si O O Si O Si O O O O O O O Si Si Si O Si O Si Si O Si O O O O Si O Si Si O O O O O O Si O O Hf O O O O O O O Hf O O Hf O O Hf Hf Hf Hf O O O O O Hf O O O O O Hf O Hf Hf Hf O Hf O Hf Hf O O O Hf O Hf Hf O O O O Hf O O O O O O Hf O O Hf O O Hf O O Hf Hf O O O O O V O O O V Mg O Mg O", "tags": "10001100010110110101101110011001111100011100111000100111100001000000010011211212221112221112221121211221212112211211211221221222211222112112221111111111111", "positions_angstrom": [[0.889, 3.8, 9.586], [8.499, 0.38, 6.522], [6.005, 5.307, 8.114], [9.253, 5.872, 7.057], [7.171, 1.866, 12.205], [6.807, 3.62, 10.146], [2.183, 1.842, 8.303], [8.112, 10.235, 7.965], [0.698, 2.908, 6.383], [6.388, 8.972, 9.455], [9.8, 2.844, 7.23], [0.014, 5.938, 10.466], [0.998, 2.212, 9.354], [5.594, 0.103, 7.496], [2.261, 4.356, 11.532], [9.381, 0.684, 11.377], [1.512, 9.627, 7.972], [6.974, 8.397, 10.879], [10.091, 1.973, 8.566], [9.658, 7.157, 9.829], [4.319, 4.292, 9.783], [7.318, 10.379, 5.51], [6.984, 0.951, 9.865], [3.862, 4.454, 11.332], [7.32, 9.712, 11.802], [7.854, 5.862, 6.225], [1.434, 7.113, 6.208], [1.282, 9.77, 11.836], [2.806, 8.441, 9.94], [1.994, 0.681, 5.942], [9.397, 4.352, 7.596], [1.566, 8.445, 11.006], [0.422, 0.634, 11.914], [0.724, 4.589, 10.974], [8.957, 5.831, 13.972], [5.99, 7.487, 11.65], [5.011, 2.874, 6.307], [5.503, 6.865, 6.007], [4.252, 7.87, 6.015], [8.365, 7.552, 10.678], [1.952, 7.336, 12.12], [1.19, 1.568, 10.812], [9.069, 6.907, 8.321], [4.816, 9.271, 5.299], [0.252, 8.325, 10.05], [4.151, 5.849, 12.133], [6.586, 3.269, 11.724], [2.5, 8.381, 8.363], [2.096, 2.129, 6.698], [8.59, 2.023, 6.5], [3.054, 6.663, 13.107], [5.71, 4.23, 5.726], [5.738, 3.947, 8.991], [9.011, 4.37, 13.236], [7.48, 4.436, 12.48], [7.764, 0.655, 11.289], [10.195, 4.127, 12.148], [1.685, 7.072, 7.828], [0.053, 6.23, 6.089], [9.991, 10.393, 6.216], [1.025, 9.971, 6.442], [5.006, 3.498, 12.088], [6.66, 10.376, 8.678], [6.28, 5.552, 6.514], [3.852, 8.416, 7.482], [5.303, 1.534, 5.425], [3.381, 3.003, 6.273], [5.571, 2.79, 7.852], [1.128, 8.597, 5.613], [0.538, 0.957, 13.486], [5.718, 0.02, 5.873], [2.946, 6.941, 5.522], [1.145, 0.021, 18.937], [9.874, 0.952, 18.593], [6.347, 9.248, 20.881], [4.71, 9.346, 16.58], [4.518, 10.207, 19.026], [6.345, 4.001, 20.882], [6.517, 1.235, 17.324], [8.098, 3.675, 22.693], [8.097, 8.926, 22.694], [4.595, 5.115, 21.176], [1.715, 6.056, 16.58], [8.09, 5.194, 19.091], [6.369, 6.1, 18.385], [9.846, 9.249, 20.878], [1.104, 1.233, 22.641], [8.096, 10.364, 21.168], [8.544, 2.766, 16.078], [2.639, 2.372, 18.669], [5.227, 7.674, 15.521], [9.849, 1.274, 20.687], [4.598, 1.233, 22.64], [2.844, 4.002, 20.883], [1.311, 2.888, 15.277], [9.108, 3.12, 14.221], [4.598, 10.363, 21.169], [4.535, 2.572, 19.14], [1.094, 3.673, 22.701], [1.029, 5.324, 19.11], [2.34, 7.986, 18.08], [6.346, 6.525, 20.691], [2.846, 7.779, 22.272], [7.543, 5.997, 16.485], [2.846, 2.526, 22.268], [2.354, 4.446, 15.626], [9.847, 2.528, 22.269], [4.246, 3.713, 15.369], [1.036, 0.975, 15.394], [1.092, 8.926, 22.695], [1.096, 5.113, 21.175], [9.874, 4.33, 18.535], [4.709, 6.252, 16.816], [2.849, 1.279, 20.681], [9.799, 1.109, 16.453], [2.791, 6.042, 18.38], [4.592, 3.673, 22.696], [6.388, 2.569, 18.769], [2.945, 9.795, 17.63], [9.85, 3.998, 20.882], [8.089, 1.236, 22.638], [2.818, 4.053, 17.642], [1.102, 6.485, 22.645], [1.095, 10.365, 21.168], [6.602, 7.986, 17.871], [2.851, 6.529, 20.688], [2.845, 9.253, 20.886], [9.846, 6.525, 20.691], [8.098, 6.485, 22.646], [8.141, 10.381, 19.004], [6.247, 9.89, 18.115], [6.345, 1.275, 20.682], [4.598, 8.922, 22.694], [6.347, 7.777, 22.273], [9.632, 4.276, 16.614], [8.55, 2.623, 18.363], [9.847, 7.781, 22.27], [5.792, 5.744, 14.552], [4.613, 5.505, 19.17], [6.344, 2.528, 22.266], [8.098, 5.115, 21.173], [4.597, 6.482, 22.65], [2.62, 1.255, 17.032], [3.883, 7.686, 14.06], [0.578, 2.664, 18.729], [6.204, 4.131, 17.496], [8.358, 6.893, 15.327], [7.147, 8.041, 14.857], [2.322, 5.553, 13.983], [9.624, 7.704, 16.027], [5.695, 4.44, 15.719], [1.024, 7.814, 16.44], [6.77, 3.266, 15.179], [6.136, 6.004, 12.693], [1.665, 9.611, 15.985]]}, "structure_after_r2SCAN": {"cell_angstrom": [10.5, 10.5, 28.0], "elements": "O Si O Si O O O O O O Si O Si O O O O Si O Si O O O Si O O Si O O O O Si Si Si O O Si O Si O O O O O O O Si Si Si O Si O Si Si O Si O O O O Si O Si Si O O O O O O Si O O Hf O O O O O O O Hf O O Hf O O Hf Hf Hf Hf O O O O O Hf O O O O O Hf O Hf Hf Hf O Hf O Hf Hf O O O Hf O Hf Hf O O O O Hf O O O O O O Hf O O Hf O O Hf O O Hf Hf O O O O O V O O O V Mg O Mg O", "tags": "10001100010110110101101110011001111100011100111000100111100001000000010011211212221112221112221121211221212112211211211221221222211222112112221111111111111", "positions_angstrom": [[0.849, 3.804, 9.589], [8.499, 0.38, 6.522], [6.005, 5.307, 8.114], [9.253, 5.872, 7.057], [7.113, 1.888, 12.189], [6.79, 3.611, 10.147], [2.183, 1.842, 8.303], [8.112, 10.235, 7.965], [0.698, 2.908, 6.383], [6.386, 8.982, 9.463], [9.8, 2.844, 7.23], [0.023, 5.974, 10.407], [0.995, 2.22, 9.353], [5.594, 0.103, 7.496], [2.213, 4.386, 11.516], [9.369, 0.807, 11.34], [1.512, 9.627, 7.972], [6.956, 8.418, 10.897], [10.091, 1.973, 8.566], [9.608, 7.172, 9.835], [4.313, 4.324, 9.777], [7.318, 10.379, 5.51], [6.965, 0.968, 9.848], [3.813, 4.486, 11.318], [7.402, 9.734, 11.77], [7.854, 5.862, 6.225], [1.434, 7.113, 6.208], [1.201, 9.8, 11.861], [2.735, 8.46, 9.95], [1.994, 0.681, 5.942], [9.397, 4.352, 7.596], [1.485, 8.484, 11.008], [0.393, 0.696, 11.913], [0.679, 4.622, 10.959], [8.768, 5.928, 13.96], [5.928, 7.604, 11.722], [5.011, 2.874, 6.307], [5.503, 6.865, 6.007], [4.252, 7.87, 6.015], [8.286, 7.476, 10.684], [1.854, 7.351, 12.102], [1.214, 1.579, 10.808], [9.069, 6.907, 8.321], [4.816, 9.271, 5.299], [0.152, 8.382, 10.074], [4.084, 5.89, 12.12], [6.512, 3.29, 11.722], [2.5, 8.381, 8.363], [2.096, 2.129, 6.698], [8.59, 2.023, 6.5], [2.967, 6.7, 13.092], [5.71, 4.23, 5.726], [5.738, 3.947, 8.991], [8.891, 4.493, 13.184], [7.364, 4.503, 12.445], [7.757, 0.702, 11.265], [10.107, 4.243, 12.132], [1.685, 7.072, 7.828], [0.053, 6.23, 6.089], [9.991, 10.393, 6.216], [1.025, 9.971, 6.442], [4.932, 3.507, 12.078], [6.66, 10.376, 8.678], [6.28, 5.552, 6.514], [3.852, 8.416, 7.482], [5.303, 1.534, 5.425], [3.381, 3.003, 6.273], [5.571, 2.79, 7.852], [1.128, 8.597, 5.613], [0.47, 1.06, 13.476], [5.718, 0.02, 5.873], [2.946, 6.941, 5.522], [0.713, 0.249, 19.013], [9.475, 1.159, 18.644], [5.888, 9.481, 20.949], [4.383, 9.401, 16.64], [4.078, 10.336, 19.106], [5.885, 4.234, 20.95], [5.923, 1.289, 17.454], [7.638, 3.908, 22.761], [7.638, 9.16, 22.762], [4.136, 5.349, 21.244], [1.515, 6.255, 16.535], [7.661, 5.365, 19.166], [5.954, 6.259, 18.447], [9.386, 9.483, 20.946], [0.644, 1.466, 22.709], [7.636, 10.597, 21.236], [8.485, 2.979, 16.023], [2.22, 2.514, 18.738], [5.046, 7.8, 15.522], [9.39, 1.508, 20.754], [4.138, 1.466, 22.708], [2.384, 4.236, 20.951], [0.992, 3.056, 15.347], [8.944, 3.225, 14.144], [4.138, 10.596, 21.236], [4.099, 2.791, 19.226], [0.635, 3.906, 22.769], [0.561, 5.559, 19.157], [1.922, 8.177, 18.119], [5.887, 6.759, 20.759], [2.386, 8.012, 22.34], [7.29, 6.131, 16.533], [2.386, 2.759, 22.336], [2.121, 4.571, 15.681], [9.387, 2.762, 22.337], [4.024, 3.82, 15.443], [0.811, 1.117, 15.426], [0.632, 9.159, 22.763], [0.637, 5.347, 21.243], [9.435, 4.516, 18.6], [4.522, 6.333, 16.755], [2.389, 1.512, 20.748], [9.569, 1.242, 16.494], [2.318, 6.217, 18.447], [4.132, 3.906, 22.764], [5.948, 2.69, 18.779], [2.656, 9.916, 17.611], [9.39, 4.231, 20.95], [7.63, 1.469, 22.706], [2.394, 4.22, 17.725], [0.643, 6.719, 22.712], [0.636, 10.599, 21.235], [6.286, 8.121, 17.891], [2.391, 6.762, 20.756], [2.385, 9.487, 20.954], [9.386, 6.758, 20.759], [7.639, 6.718, 22.714], [7.711, 10.614, 19.089], [5.855, 9.99, 18.284], [5.885, 1.509, 20.75], [4.138, 9.156, 22.762], [5.888, 8.01, 22.341], [9.438, 4.526, 16.658], [8.139, 2.808, 18.245], [9.387, 8.014, 22.338], [5.609, 5.84, 14.558], [4.154, 5.793, 19.214], [5.885, 2.761, 22.334], [7.639, 5.348, 21.241], [4.137, 6.716, 22.718], [2.265, 1.386, 17.099], [3.753, 7.776, 14.022], [0.159, 2.876, 18.847], [5.773, 4.322, 17.616], [8.127, 6.968, 15.344], [6.95, 8.144, 14.847], [2.246, 5.594, 13.982], [9.373, 7.807, 16.03], [5.444, 4.608, 15.8], [0.753, 7.979, 16.393], [6.625, 3.445, 15.395], [6.056, 6.084, 12.718], [1.428, 9.743, 15.939]]}, "run_times": ["melt and quench of 2 cells with the learned potential PET-MAD, 64 runs (155 atoms): 1,816 to 5,618 s each on 4 vCPUs (AMD EPYC, Intel Xeon).", "r²SCAN relaxation, 128 runs (155 atoms): 90 to 798 s each on 16 vCPUs (AMD EPYC, Intel Xeon).", "HSE06 single point, 4 runs (155 atoms): 434 to 780 s each on 16 vCPUs (AMD EPYC)."]}